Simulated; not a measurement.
{"formula": "LiTiO(PO4)", "space_group": "Pnma", "property": "band gap", "method": {"name": "HSE06, without phonons or spin–orbit coupling, but for the values that name the coupling", "program": "dft"}, "notes": ["HSE06's band edges were sought on its k-mesh, at points where the ground state's bands lie at or near their edges, and where its own levels pointed to a narrower gap. So a place that symmetry doesn't fix is usually taken from those bands, and is only rough.", "Coordinates of k are in the reciprocal axes of the conventional cell."], "values": {"band_gap_eV": 5.08, "gap_type": "indirect", "valence_top_at": "zone-boundary point k = (0, 0, 0.5)", "conduction_bottom_at": "Γ", "least_direct_gap_eV": 5.12, "least_direct_gap_at": "near k = (0, 0, 0.41)", "band_gap_with_spin_orbit_eV": 5.08}, "structure": {"cell": {"a": 7.377, "b": 6.385, "c": 7.244}, "sites": [["Li", "4a", 0, 0, 0], ["Ti", "4c", 0.1654, 0.25, 0.2796], ["P", "4c", 0.374, 0.25, 0.8714], ["O", "4c", 0.0489, 0.25, 0.5141], ["O", "4c", 0.206, 0.25, 0.9984], ["O", "4c", 0.3889, 0.25, 0.3456], ["O", "8d", 0.1282, 0.5563, 0.2464]], "relaxed_in": "r²SCAN", "starting_structure": "a measured one from the Crystallography Open Database"}, "ground_state": {"method": "r²SCAN", "program": "dft", "energy_above_hull_meV_per_atom": 0, "band_gap_eV": 3.66, "magnetic_order": "none"}, "notes_on_the_results": {"notes": ["Spin–orbit coupling doesn't change the gap in r²SCAN on this structure, and so is taken not to change HSE06's."], "on_the_method": {"known_error": "In our tests on 35 oxides of early transition metals to which it gave over 4 eV, HSE06's gap was always wider than the measured one, mostly an edge of absorption, by 1.0 eV on average."}}, "run_times": {"this_property": ["HSE06 single point with band energies (32 atoms, 3×3×3 k-mesh, bands at 8 k-points): 30 s on 16 vCPUs (AMD EPYC).", "r²SCAN+SOC single point with band energies (32 atoms, 36 k-points, with a search for the band edges over many further k-points): 23 s on 16 vCPUs (AMD EPYC).", "Together these used 14 vCPU-minutes.", "Of these, the runs added for a study of the band edges with spin–orbit coupling (methods run: r²SCAN+SOC) used 6.1 vCPU-minutes.", "A calculation may also rest on runs that weren't added for it."]}}